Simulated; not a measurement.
{"formula": "CdC7H2O6·3H2O", "space_group": "P1", "property": "band gap", "method": {"name": "HSE06, without phonons or spin–orbit coupling, but for the values that name the coupling", "program": "dft"}, "notes": ["Coordinates of k are in the reciprocal axes of the conventional cell."], "structure": {"cell": {"a": 5.35, "b": 6.273, "c": 8.14, "alpha": 97.94, "beta": 105.17, "gamma": 110.21}, "sites": [["Cd", "1a", -0.007, -0.0023, -0.0055], ["H", "1a", 0.0272, 0.4537, 0.5023], ["H", "1a", 0.0797, 0.4461, 0.9478], ["H", "1a", 0.3439, 0.1763, 0.7416], ["H", "1a", 0.3877, 0.1772, 0.559], ["H", "1a", 0.3712, 0.755, 0.8259], ["H", "1a", 0.4959, 0.5662, 0.7884], ["H", "1a", 0.6671, 0.9651, 0.5878], ["H", "1a", 0.7989, 0.292, 0.7973], ["C", "1a", 0.2953, 0.8219, 0.2544], ["C", "1a", 0.5007, 0.724, 0.3416], ["C", "1a", 0.6772, 0.8168, 0.5097], ["C", "1a", 0.6815, 0.2567, 0.1595], ["C", "1a", 0.6944, 0.4524, 0.2962], ["C", "1a", 0.8804, 0.5347, 0.4622], ["C", "1a", 0.8811, 0.7252, 0.5816], ["O", "1a", 0.0524, 0.8097, 0.7366], ["O", "1a", 0.1384, 0.7182, 0.097], ["O", "1a", 0.3001, 1.0039, 0.3409], ["O", "1a", 0.4566, 0.2694, 0.681], ["O", "1a", 0.4712, 0.1684, 0.0223], ["O", "1a", 0.504, 0.5416, 0.2355], ["O", "1a", 0.5422, 0.7238, 0.8559], ["O", "1a", 0.8911, 0.2033, 0.1984], ["O", "1a", 0.9878, 0.2983, 0.8562]], "relaxed_in": "r²SCAN", "starting_structure": "a measured one from the Crystallography Open Database"}, "values": {"band_gap_eV": 4.36, "gap_type": "indirect", "valence_top_at": "Γ", "conduction_bottom_at": "zone-boundary point k = (0.5, 0, −0.5)", "least_direct_gap_eV": 4.47, "least_direct_gap_at": "Γ", "band_gap_with_spin_orbit_eV": 4.35}, "ground_state": {"method": "r²SCAN", "program": "dft", "energy_above_hull_meV_per_atom": 148, "band_gap_eV": 3.22, "magnetic_order": "none"}, "notes_on_the_results": {"notes": ["The gap with spin–orbit coupling is HSE06's, less the 0.01 eV that the coupling takes from the gap in r²SCAN on this structure."], "on_the_method": {"known_error": "In our tests on crystals other than halides to which it gave 4 to 6 eV, HSE06 missed 14 measured band gaps by 0.4 eV on average, nearly always too narrow, and 28 edges of absorption by as much, either way."}}, "run_times": {"this_property": ["HSE06 single point with band energies (25 atoms, 24 k-points, bands at 6 k-points): 32 s on 16 vCPUs (AMD EPYC).", "r²SCAN+SOC single point with band energies (25 atoms, 48 k-points, with a search for the band edges over many further k-points): 52 s on 16 vCPUs (AMD EPYC).", "Together these used 22 vCPU-minutes.", "Of these, the runs added for a study of the band edges with spin–orbit coupling (methods run: r²SCAN+SOC) used 14 vCPU-minutes.", "A calculation may also rest on runs that weren't added for it."]}}